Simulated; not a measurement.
{"formula": "MnRuRhSb", "space_group": "F-43m", "property": "orbital make-up of the electronic states", "method": {"name": "r²SCAN, with Löwdin's projections of the states", "program": "our DFT code", "known_error": "In our tests on 61 crystals, our DFT code and VASP agreed within 0.05 eV on a centre and 1 point on a share nine times in ten, but another choice of orbitals often changes a share by 10 to 60% of itself, and typically moves a centre by 0.1 eV, or by 0.3 for an early metal's d and 0.7 for a metal's p."}, "notes": ["Our DFT code projects the states on free atoms' orbitals, made orthogonal by Löwdin's method, and our own script averages over energy, so counts and shares are approximate.", "A shell's centre is the mean energy of the middle 80% of its filled states, over all its element's atoms, and its marks are the means around their 10% and 90% points. Its count includes its share of the bonds, so a formally empty shell has one too.", "Energies are from the Fermi level, and states are counted down to −12 eV, or −17 for Sb 5s and Sb 5p. A shell may have gaps between its marks, so its centre is a mean and needn't be a level. Weight in a distant band can pull a mark far out, and the centre too.", "Densities of states are of both spins, and are converged to about 5%, except beside narrow peaks and in dips. Those at the Fermi level are averaged over about 0.1 eV, so beside a steep edge they take in its tail.", "The rest of the states lies in shells that aren't named, such as most elements' outer s, or in no orbital, as between the atoms. Most metals' empty p shells aren't projected on, so their neighbours' counts and shares take in part of that weight.", "These states are calculated without spin–orbit coupling, which would split Sb 5p.", "The remaining notes are on the crystal's structure and ground state.", "r²SCAN can give a metal moments that are too large, or that the real one lacks, and can choose the wrong order."], "structure": {"cell": {"a": 6.238}, "sites": [["Mn", "4a", 0, 0, 0], ["Ru", "4c", 0.25, 0.25, 0.25], ["Rh", "4d", 0.75, 0.75, 0.75], ["Sb", "4b", 0.5, 0.5, 0.5]], "relaxed_in": "r²SCAN", "starting_structure": "a calculated one from the Alexandria database"}, "values": {"filled_shells": {"Mn 3d": {"electrons_per_atom": 5.6, "centre_eV": -3.11, "lower_mark_eV": -5.0, "upper_mark_eV": -1.3}, "Ru 4d": {"electrons_per_atom": 7.7, "centre_eV": -2.7, "lower_mark_eV": -5.5, "upper_mark_eV": -1.0}, "Rh 4d": {"electrons_per_atom": 8.5, "centre_eV": -3.28, "lower_mark_eV": -5.6, "upper_mark_eV": -1.5}, "Sb 5s": {"electrons_per_atom": 1.4, "centre_eV": -11.41, "lower_mark_eV": -12.1, "upper_mark_eV": -7.2}, "Sb 5p": {"electrons_per_atom": 3.3, "centre_eV": -5.41, "lower_mark_eV": -7.1, "upper_mark_eV": -2.2}}, "states_at_the_fermi_level_per_eV_per_atom": 0.36, "mean_states_per_eV_per_atom_in_ranges_from_the_fermi_level": {"−1.5 to 0 eV": 0.6, "−0.3 to 0 eV": 0.27, "0 to 0.3 eV": 0.32, "0 to 1.5 eV": 0.58}, "shares_at_the_fermi_level_percent": {"Ru 4d": 43, "Rh 4d": 22, "Sb 5p": 16, "Mn 3d": 7, "Sb 5s": 2, "the rest": 11}, "states_at_the_fermi_level_per_eV_per_atom_of_its_element": {"Mn 3d": 0.095, "Ru 4d": 0.62, "Rh 4d": 0.31, "Sb 5s": 0.022, "Sb 5p": 0.23}}, "ground_state": {"method": "r²SCAN", "program": "our DFT code", "energy_above_hull_meV_per_atom": 16, "magnetic_order": "ferromagnetic"}, "notes_on_the_results": {"notes": ["Within 1.5 eV of the Fermi level the density of states, per eV and atom and averaged over about 0.1 eV, is highest (1.19) at +0.75 eV. It stays above half of that from +0.58 to +1.13 eV. Within 1.5 eV of the Fermi level it is lowest (0.18) at −0.45 eV."]}, "run_times": {"this_property": ["Our DFT code, r²SCAN single point with density of states (4 atoms, 10×10×10 k-mesh, 18×18×18 k-mesh for the density of states, spin-polarised): 56 s on 4 vCPUs (AMD EPYC)."]}}